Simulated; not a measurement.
{"step": "SiH3CH3* → CH3* + SiH3*", "covered_by": "(Cp)*, 3 in the cell, or 1.9 a nm²", "abbreviations": {"Cp": "cyclopentadienyl, C5H5"}, "face": "CoSi(100)", "about": "Part of a network of reactions for the thermal atomic layer deposition of CoSi on itself. The slab was cut from the crystal at rev-vdW-DF2's lattice (a = 4.419 Å), and is 7.5 Å thick, with its lowest 50% of atoms held and Co and Si outermost. In rev-vdW-DF2 it had the lowest surface energy, by only 1 to 3%, of 29 endings of 6 low-index faces that aren't polar, each in its smallest cell, at chemical potentials midway between those of the film's equilibria with its two neighbouring solids. In rev-vdW-DF2's tests of this slab with Cl, CO and an adatom, a finer k-mesh than the energies' moved an energy of adsorption by up to 0.008 eV (0.5%), a wider cell (where the site was the same) by 0.005 eV (0.3%), and more held layers by 0.01 eV (0.7%), where the percentages are of those energies' mean size. The clean slab has no moment in rev-vdW-DF2, but r²SCAN+rVV10 has a magnetic state that is 20 meV an atom lower, which isn't used.", "method": "Plane-wave PAW DFT in our DFT code. rev-vdW-DF2 made the structures and vibrations, from starts that learned potentials proposed, and r²SCAN+rVV10, optB88-vdW and RPBE are single points on those structures. optB88-vdW is close kin to rev-vdW-DF2, so their agreement shows little. RPBE has no dispersion, so it binds large fragments too weakly, to the slab and to each other. A star marks what is adsorbed. Energies are electronic, with no zero-point energy unless they say so. PET-MAD ran with D3 dispersion. The slab is Co64Si64, with its lowest 64 atoms held, in a cell of 1.56 nm² by 25 Å, with a dipole correction. Its k-mesh is 2×2 shifted for structures and 2×2 shifted for energies, which are extrapolated from a Gaussian smearing of 0.2 eV. Each energy had a search for lower electronic states. rev-vdW-DF2's also tested for a magnet, and the other methods have spin only where it found one. In a bond or a structure the slab's atoms are marked (s) and the layer's (l), and z is from the slab's highest atom under the layer alone. Atoms count as bonded within 1.22 times the sum of their covalent radii plus 0.1 Å, and hollows of different stacking aren't told apart. Wavenumbers are with the slab held still, so by the reduced mass the stretch of a bond to one of its atoms is too low, by up to about half where that atom is much the lighter. The layer is held still too, so the stretch of a heavy atom's bond to one of its light atoms can be several times too low. The layer's copies are spectators, and whatever the equation names is added to them. Every structure has that same count, which stay whole on the slab but are arranged anew, and its energy is taken against the layer alone, as its own search arranged it, which needn't be the lowest way. What is added can squeeze the spectators into the rest of a small cell, which can cost more than on a wide face at this coverage. Only a metal atom that is added, bare or in a complex, may bond to spectators, and not if one of its ligands is their like. Any other bond to one counts as another species, and so as another step. Whether such a layer would form, or last at a process's temperature, isn't tested here. Each reactant and product is at its lowest found, in a cell of its own with the whole layer. But SiH3CH3* was sought by landing the free molecule, so a lower form may lie behind a barrier. A path may pass through such a form, and the values still count from the given one.", "the_layer_alone_in_rev-vdW-DF2": {"copies_by_their_bonds": {"C to 1 Co (×2); C to 1 Si": 3}}, "search": "The learned potential PET-MAD began 18 scans and 40 guesses with the bonds half made, tried tops in 96 further arrangements of the spectators, and refined the lowest. DFT tried 2 of its lowest paths, and a lower one may exist. Moves between sites, of the spectators too, are taken to be faster than the step.", "known_errors": ["Against 15 barriers of small molecules on Ru, Rh, Ir and NiAl, derived from measurements (three are those of functionals that match molecular beams, one of them RPBE), the mean absolute error was 0.41 eV (46% of the mean size) in rev-vdW-DF2, 0.50 (55%) in r²SCAN+rVV10, 0.35 (39%) in optB88-vdW and 0.16 (18%) in RPBE. On average rev-vdW-DF2 put the 7 from the gas 0.56 eV (77%) too low, the 5 splittings on the surface 0.29 eV (31%) too low and the 3 recombinations 0.28 eV (22%) too high. In rev-vdW-DF2, 29 differences between them of over 0.2 eV (0.87 on average) were 58% off, and 86% had the right sign. So rev-vdW-DF2 missed our pass mark (0.2 eV and 25%, with differences under 50% off and 85% right in sign). RPBE met it. Trends between faces are barely tested. No measured case had a halogen, a precursor or a large ligand, or was on Mo or a silicide.", "That check is of clean faces. Among spectators only two values were checked, water's binding among O on Ru and CO's barrier to burning among O on Rh (with 0.44 of a layer, against the measured 0.5), and the mean absolute error was 0.18 eV (20% of the mean size) in rev-vdW-DF2, 0.33 (37%) in r²SCAN+rVV10, 0.18 (21%) in optB88-vdW and 0.27 (30%) in RPBE. These are too few for a pass.", "A lower arrangement may exist. A fragment that is no step's reactant has seldom had such a start.", "Of 161 random states and tops on covered faces, a search twice as long from another seed found one lower by over 0.1 eV for 29 (18%), by 1.12 eV at most, and only a higher one for 25. It found one for 1 of the 2 that had none.", "In 14 random cases with no spin in the narrower cells, VASP's r²SCAN+rVV10 gave the saddles' heights over their two ends within 0.008 eV of this program's on average (1.0% of their mean size), and 0.04 eV at worst."], "outcome": "The top is a saddle that was converged on DFT's forces, with a negative curvature along its mode. DFT relaxations from its two sides gave the structures before and after it. Those could stop at 0.05 eV/Å, so either may be a shelf and no true minimum.", "top_above_the_reactants_eV": {"covered": {"rev-vdW-DF2": 1.06, "r²SCAN+rVV10": 1.13, "optB88-vdW": 1.11, "RPBE": 1.3, "range": "0.24 eV, 21% of their mean size (0.07 eV without RPBE)"}, "clean": {"rev-vdW-DF2": 0.88, "r²SCAN+rVV10": 1.0, "optB88-vdW": 0.85, "RPBE": 1.07}}, "top_above_the_free_molecule_eV": {"covered": {"rev-vdW-DF2": -0.16, "r²SCAN+rVV10": -0.29, "optB88-vdW": -0.07, "RPBE": 0.84, "range": "1.13 eV, 332% of their mean size (0.22 eV without RPBE)", "signs": "differ, but only by RPBE's"}, "clean": {"rev-vdW-DF2": -0.34, "r²SCAN+rVV10": -0.47, "optB88-vdW": -0.26, "RPBE": 0.55}}, "top_above_the_products_eV": {"covered": {"rev-vdW-DF2": 1.14, "r²SCAN+rVV10": 1.33, "optB88-vdW": 1.08, "RPBE": 1.11, "range": "0.25 eV, 21% of their mean size (0.25 eV without RPBE)"}, "clean": {"rev-vdW-DF2": 0.95, "r²SCAN+rVV10": 1.16, "optB88-vdW": 0.83, "RPBE": 0.94}}, "reaction_energy_eV": {"covered": {"rev-vdW-DF2": -0.08, "r²SCAN+rVV10": -0.19, "optB88-vdW": 0.03, "RPBE": 0.19, "range": "0.38 eV, 310% of their mean size (0.22 eV without RPBE)", "signs": "differ, but only by RPBE's"}, "clean": {"rev-vdW-DF2": -0.07, "r²SCAN+rVV10": -0.16, "optB88-vdW": 0.02, "RPBE": 0.13}}, "rise_of_the_top_from_the_clean_face_eV": {"rev-vdW-DF2": 0.17, "r²SCAN+rVV10": 0.18, "optB88-vdW": 0.19, "RPBE": 0.29, "range": "0.12 eV, 58% of their mean size (0.02 eV without RPBE)", "signs": "agree"}, "entrance": "PET-MAD pressed the molecule through the layer onto the slab and lifted it off in several ways, and DFT relaxed only the highest point of the lowest one or two, with the height of its centre held and springs that keep its bonds from stretching far, which can raise it. A point whose layer then moved by over 0.8 Å is passed over, so the easiest way in may be lower. It lay 3.7 Å from the slab, and at -0.24 eV against the free molecule in rev-vdW-DF2. So no clear barrier over the gas was seen, but the potential may hide one further in.", "rates": {"about": "By transition-state theory, at kT/h over the highest in free energy of the top and the two sides, with no tunnelling, diffusion or count of equivalent paths. Where two fragments meet, a constant is per site, and is to be multiplied by both coverages. The adsorbate's atoms vibrate harmonically on a rigid slab, with imaginary modes and those under 50 cm⁻¹ raised to that, which understates the entropy of what is loosely bound. They leave out the layer's own vibrations and the entropy of its arrangements.", "°C": [200, 300, 400], "forward": {"rev-vdW-DF2_zero_point_change_to_the_top_eV": -0.04, "rev-vdW-DF2_prefactor_over_the_top_at_300_°C_per_s": "7.6e+11", "log10_rate_constant_per_s": {"rev-vdW-DF2": [1.0, 3.0, 4.3], "r²SCAN+rVV10": [0.3, 2.3, 3.8], "optB88-vdW": [0.5, 2.5, 3.9], "RPBE": [-1.5, 0.8, 2.5], "range": [2.5, 2.2, 1.8], "range_without_RPBE": [0.7, 0.7, 0.5]}}, "backward": {"rev-vdW-DF2_zero_point_change_to_the_top_eV": -0.02, "rev-vdW-DF2_prefactor_over_the_top_at_300_°C_per_s": "1.1e+13", "log10_rate_constant_per_s": {"rev-vdW-DF2": [1.0, 3.2, 4.7], "r²SCAN+rVV10": [-1.0, 1.5, 3.3], "optB88-vdW": [1.7, 3.7, 5.1], "RPBE": [1.4, 3.5, 4.9], "range": [2.7, 2.2, 1.8], "range_without_RPBE": [2.7, 2.2, 1.8]}}, "from_the_gas": {"about": "Of an ideal gas that is trapped at every collision, and then either leaves or takes this step, on 15 sites a nm². It assumes a free way to where the path begins, which may be a ready hole in the layer, so the real chance may be orders of magnitude lower.", "collisions_per_site_and_s_at_10_Pa": [12000.0, 11000.0, 10000.0], "log10_chance_per_collision_if_the_way_in_is_free": {"rev-vdW-DF2": [-2.4, -2.6, -2.8], "r²SCAN+rVV10": [-1.1, -1.5, -1.8], "optB88-vdW": [-3.4, -3.5, -3.5], "RPBE": [-13.0, -11.4, -10.3], "range": [11.9, 9.9, 8.5], "range_without_RPBE": [2.3, 2.0, 1.7]}}}, "in_rev-vdW-DF2": {"apart": {"SiH3CH3*": "Si to 1 Co and 1 Si; H to 1 Co", "CH3*": "C to 1 Co and 1 Si; H to 1 Co", "SiH3*": "Si to 2 Co and 2 Si; H to 1 Co"}, "along_the_path": {"before": {"eV_against_the_top_on_the_structures_mesh": -1.02, "parting_C1–Si5_Å": 1.9, "bonded": "Si to 1 Co; H to 1 Co"}, "top": {"eV_against_the_top_on_the_structures_mesh": 0.0, "parting_C1–Si5_Å": 2.41, "bonded": "C to 1 Co; Si to 1 Co; H to 1 Co"}, "after": {"eV_against_the_top_on_the_structures_mesh": -0.2, "parting_C1–Si5_Å": 3.15, "bonded": "C to 1 Co; Si to 1 Co; H to 1 Co"}}, "at_the_top": {"bonds_to_the_slab_Å": {"C1–Co(s)": [2.12], "Si5–Co(s)": [2.22], "H8–Co(s)": [1.57]}, "own_bonds_Å": {"C1–H2": 1.09, "C1–H3": 1.1, "C1–H4": 1.1, "C1–Si5": 2.41, "Si5–H6": 1.5, "Si5–H7": 1.5, "Si5–H8": 1.77}, "bader_charge_e": -0.11, "bader_charges_e": {"C1": -0.42, "H2": 0.04, "H3": 0.04, "H4": 0.02, "Si5": 1.9, "H6": -0.66, "H7": -0.66, "H8": -0.36}, "work_function_eV": {"the_layer_alone": 4.33, "with_it": 4.31}, "wavenumbers_cm-1": "423i 100 153 172 276 283 340 460 484 566 665 701 773 795 913 958 1281 1375 1652 2080 2085 2898 3043 3081", "to_the_nearest_spectators_Å": ["H4–H(l) 2.26", "H2–H(l) 2.60", "H4–H(l) 2.89"], "structure_Å": "C1 0.00 0.00 1.79; H2 -0.36 1.00 1.54; H3 1.00 -0.38 1.53; H4 -0.36 -0.37 2.76; Si5 1.78 1.60 2.06; H6 1.00 2.52 2.95; H7 2.64 0.78 2.98; H8 2.97 2.76 1.43; Co(s) -0.59 -0.76 -0.10; Co(s) 2.46 2.24 0.05; H(l) 0.07 -2.58 2.61; H(l) -2.46 2.32 2.31; H(l) -3.12 -1.24 2.70"}}, "notes": ["Some of the clean face's values are from a cell of another width.", "On the clean face, the C–Si distance is already 2.66 Å in the minimum before the saddle, which is past what counts as a bond."], "doubts": ["Some of these results are doubtful; see the notes after them."], "notes_on_the_results": {"doubts": ["On PET-MAD 9 of 56 starts of SiH3CH3* broke up, so it may split where it reaches the slab, as most of those starts put it in a ready hole in the layer. Its state is only the lowest that stayed whole.", "On PET-MAD 10 of 40 starts of SiH3CH3* on the clean face broke up, so it may split as it lands. Its state is only the lowest that stayed whole."]}, "run_times": ["a search for a fragment's layers with the learned potential PET-MAD (228 atoms): 5,561 s on 16 vCPUs (AMD EPYC).", "anneals by molecular dynamics, and relaxations with a learned potential, and not DFT (158 atoms): 165 s on one shared H100.", "relaxations with a learned potential, and not DFT (158 atoms): 2 s on one shared H100.", "rev-vdW-DF2 relaxation of a slab in our DFT code, 4 runs (158 atoms): 248 to 273 s each on 16 vCPUs (AMD EPYC).", "rev-vdW-DF2 single point on a slab in our DFT code, with a search for lower electronic states, 3 runs (158 to 166 atoms): 77 to 3,069 s each on 16 vCPUs (AMD EPYC).", "a search for a fragment's poses with the learned potential PET-MAD (136 atoms): 539 s on 16 vCPUs (Intel Xeon).", "a search for a step's saddles with the learned potential PET-MAD, 2 runs (136 to 166 atoms): 3,125 to 4,453 s each on 16 vCPUs (AMD EPYC).", "a search for a fragment's poses among spectators with the learned potential PET-MAD (166 atoms): 1,182 s on 16 vCPUs (AMD EPYC).", "rev-vdW-DF2 search for a saddle and its ends in our DFT code, with the learned potential PET-MAD choosing the steps, 3 runs (166 atoms): 1,052 to 5,122 s each on 16 vCPUs (Intel Xeon).", "r²SCAN+rVV10 single point on a slab in our DFT code, with a search for lower electronic states, 2 runs (158 to 166 atoms): 214 to 296 s each on 16 vCPUs (AMD EPYC).", "optB88-vdW single point on a slab in our DFT code, with a search for lower electronic states, 2 runs (158 to 166 atoms): 69 to 89 s each on 16 vCPUs (AMD EPYC, Intel Xeon).", "RPBE single point on a slab in our DFT code, with a search for lower electronic states, 2 runs (158 to 166 atoms): 37 to 49 s each on 16 vCPUs (AMD EPYC).", "rev-vdW-DF2 force constants of an adsorbate by finite differences in our DFT code, 2 runs (166 atoms): 735 to 746 s each on 16 vCPUs (AMD EPYC)."]}